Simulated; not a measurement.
{"formula": "CsYVBr6", "space_group": "P312", "property": "effective masses", "method": {"name": "r²SCAN+U+rVV10 without spin–orbit coupling or phonons, as the bare bands' conductivity masses, averaged over each edge's carriers at 300 K", "program": "The DFT code and BoltzTraP2 26.3.1"}, "notes": ["A carrier's mass is the harmonic mean over directions.", "The distance to the next band is the least at one k-point, among the states within 0.1 eV of the edge.", "A density-of-states mass is that of one band with both spins which would hold as many carriers.", "The moments are held in their order, which a real crystal may have lost at 300 K. Another order, even of nearly the same energy, can halve or double a heavy mass.", "Values are capped at 50 mₑ. A heavier mass is only rough, and the interpolation's noise can make it far too light.", "These masses can depend strongly on the U, and with the same U two codes differed by a quarter in one of our tests. Real carriers in such a crystal may hop as small polarons, which are left out.", "Coordinates of k are in the reciprocal axes of the conventional cell.", "The remaining notes are on the crystal's structure and ground state.", "In our tests on five chlorides and bromides, the gap in r²SCAN with a U was up to 1.5 eV too narrow.", "r²SCAN+U+rVV10 can choose the wrong magnetic order, or give one to a crystal that really has none."], "caution": "Some of these results are doubtful; see the notes after them.", "structure": {"cell": {"a": 6.955, "c": 8.186}, "sites": [["Cs", "1a", 0, 0, 0], ["Y", "1d", "1/3", "2/3", 0.5], ["V", "1f", "2/3", "1/3", 0.5], ["Br", "6l", 0.3685, 0.0146, 0.3083]], "relaxed_in": "r²SCAN+U+rVV10 (U = 1 eV on V)", "starting_structure": "a calculated one from the Alexandria database"}, "values": {"electron_mass_mₑ": 7.7, "electron_masses_by_direction_mₑ": {"in the ab plane": 6.0, "along c": 16}, "electron_density_of_states_mass_mₑ": 5.6, "effective_density_of_conduction_states_at_300_K_per_cm3": 3.3e+20, "conduction_bottom_at": "near k = (0.33, 0.33, 0.38)", "distance_to_the_next_conduction_band_of_its_spin_eV": 0.0, "distance_to_the_conduction_bottom_of_the_other_spin_eV": 0.05, "hole_mass_mₑ": 33, "hole_masses_by_direction_mₑ": {"in the ab plane": 28, "along c": "over 50"}, "hole_density_of_states_mass_mₑ": 13, "effective_density_of_valence_states_at_300_K_per_cm3": 1.2e+21, "valence_top_at": "M", "distance_to_the_next_valence_band_of_its_spin_eV": 0.0, "distance_to_the_valence_top_of_the_other_spin_eV": 1.63}, "ground_state": {"method": "r²SCAN+U+rVV10", "program": "dft", "energy_above_hull_meV_per_atom": 51, "magnetic_order": "ferromagnetic", "kind_of_order_is_decided_in_this_method": false}, "notes_on_the_results": {"notes": ["Holes, whose edge lies at M: 28.3 mₑ in the ab plane and 51 along c, with a harmonic mean of 33.2. Their density-of-states mass, that of one band with both spins which would hold as many carriers as all their valleys do, is 13.4 mₑ. At the edge's own wavevector, the next band of its spin lies 0.08 eV lower. Among the states within 0.1 eV of the edge, that vertical distance falls to zero. The other spin's edge lies about 1.63 eV lower.", "The remaining notes are on the crystal's structure and ground state.", "The magnetic order is undecided, since the lowest states are too close to rank with confidence."], "on_the_method": {"known_error": "We have no test on magnets or on bands as narrow as its electrons' and holes', whose masses depend strongly on the functional and the U, and whose real carriers often hop as small polarons."}}, "run_times": {"this_property": ["r²SCAN+U+rVV10 single point with band energies, 5 runs (9 atoms, 150 k-points, spin-polarised): from 9 s (bands at 1 k-point) to 88 s (bands at 320 k-points) on 16 vCPUs, summing to 3.6 min.", "BoltzTraP2, band interpolation and Boltzmann transport (9 atoms, 10 bands, 130 irreducible k-points): 5 s on 4 vCPUs (AMD EPYC).", "Together these used 58 vCPU-minutes."]}}